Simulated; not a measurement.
{"formula": "C14H10Cl2Cu2N4", "space_group": "P2_1/c", "property": "refractive index and optical absorption", "method": {"name": "r²SCAN+rVV10 by independent particles, moved to HSE06's gap, without excitons, local fields, phonons or spin–orbit coupling", "program": "dft", "known_error": "In our tests on 54 crystals with direct gaps over 1.2 eV, it missed the refractive index measured below the gap by 3% on average, while Abbe numbers were about a quarter too high, and absorption near the edge was often only half the measured."}, "notes": ["Local fields would lower the index and the absorption most for light polarised perpendicular to its layers. In our tests on four layered semiconductors, that index less the one within the layers was 0.2 to 0.6 too high, so a large birefringence may be half the real one, and a small one many times too small or of the wrong sign.", "The onsets share the error of HSE06's gap. In our tests on 80 compounds of Cu or Ag, HSE06 missed the measured gap by 0.35 eV on average, and was usually too narrow.", "Coordinates of k are in the reciprocal axes of the conventional cell.", "The remaining notes are on the crystal's structure and ground state.", "r²SCAN binds monovalent Cu in halides too weakly against divalent Cu and the metal, by 0.3 to 0.5 eV for each Cu atom in our tests against measurement. So it makes the real CuCl, CuBr and CuI unstable, and halides with less Cu too stable.", "r²SCAN+rVV10 puts Cu's and Ag's filled d levels too high, so such a compound's gap is typically 0.6 to 1.1 eV too narrow, and can close."], "caution": "The crystal's structure or ground state is in some doubt; see the notes after the results.", "values": {"refractive_index_at_long_wavelengths": 2.24, "electronic_permittivity": 5.03, "refractive_index_at_589_nm": 2.22, "refractive_index_at_589_nm_by_polarisation": {"at 4° from c": 2.07, "nearly perpendicular to the bc plane": 2.18, "along b": 2.51}, "birefringence_at_long_wavelengths": 0.741, "birefringence_at_589_nm": 0.436, "abbe_number": null, "onset_of_direct_absorption_at_1_per_μm_eV": 1.75, "onset_above_band_gap_eV": 0.04, "onset_of_direct_absorption_at_10_per_μm_eV": 1.8, "direct_absorption_at_589_nm_per_μm": 27, "efficiency_of_an_ideal_solar_cell_0.5_μm_thick_by_direct_absorption_percent": 27.4}, "structure": {"cell": {"a": 6.924, "b": 17.883, "c": 6.531, "beta": 122.28}, "sites": [["Cu", "4e", 0.217, 0.2346, 0.1232], ["C", "4e", 0.0318, 0.6008, 0.633], ["C", "4e", 0.1014, 0.6459, 0.0533], ["C", "4e", 0.1684, 0.5567, 0.8327], ["C", "4e", 0.2113, 0.5799, 0.0571], ["C", "4e", 0.3596, 0.5395, 0.2829], ["C", "4e", 0.4016, 0.037, 0.7801], ["C", "4e", 0.4615, 0.5761, 0.5073], ["N", "4e", 0.0676, 0.1641, 0.8595], ["N", "4e", -0.035, 0.6854, 0.8546], ["H", "4e", -0.0009, 0.5869, 0.4556], ["H", "4e", 0.1194, 0.6689, 0.2163], ["H", "4e", 0.2481, -0.0073, 0.3138], ["H", "4e", 0.3245, 0.0678, 0.6113], ["H", "4e", 0.441, 0.6359, 0.5183], ["Cl", "4e", 0.4539, 0.2006, 0.5195]], "relaxed_in": "r²SCAN+rVV10", "starting_structure": "a measured one from the Crystallography Open Database"}, "ground_state": {"method": "r²SCAN+rVV10", "program": "dft", "energy_above_hull_meV_per_atom": 289, "magnetic_order": "none"}, "notes_on_the_results": {"notes": ["Every transition is moved up by 0.87 eV, which makes the least direct gap 1.75 eV, as in HSE06. The band gap in HSE06 is 1.71 eV, and without phonons nothing is absorbed between the two.", "The transition across r²SCAN+rVV10's least direct gap, at a point near k = (0.51, 0.01, −0.43), is weak: its Kane energy 2|p|²/m is 0.20 eV, as a mean over polarisations. That is summed over the 4 transitions within about 0.03 eV of the lowest. The first transition at that point whose mean Kane energy is 1 eV or more lies 1.89 eV higher. But absorption is strong just above that gap, so the transition across the least direct gap doesn't describe the edge.", "The polarisations' onsets lie close together: their spread, from where one reaches 1 per μm to where all do, is 0.04 eV.", "Up to 9 eV, the mean ε₂, smoothed by 0.1 eV, has 6 peaks, of which the lowest in energy and the most prominent are 6.0 at 2.0 eV, 3.1 at 2.8 eV, 2.7 at 3.8 eV and 3.7 at 6.4 eV.", "Light of 589 nm lies above the direct gap, so the index there is the real part of a complex one, which we haven't tested and which can change fast with the wavelength. The mean index doesn't rise from 656 nm to 486, where it is 3.07 and 2.00, so it has no Abbe number.", "Sunlight (AM1.5G) offers 22.1 mA/cm² above the band gap of 1.71 eV, of which a film 500 nm thick on a mirror, with no reflection at its front, absorbs 21.1. With only the radiative loss of a perfect absorber with that gap, a film's efficiency would be 27.4%.", "The remaining notes are on the crystal's structure and ground state.", "The crystal's relaxation moved far from the starting structure.", "Its volume ends 6% smaller than in the measured structure from which it began. The calculation leaves out thermal and zero-point expansion."]}, "run_times": {"this_property": ["HSE06 single point with band energies (64 atoms, 16 k-points, bands at 7 k-points): 53 s on 32 vCPUs (AMD EPYC).", "r²SCAN+rVV10 single point with independent-particle optics (64 atoms, 60 k-points, 30-point k-mesh for the optics, 299 bands, k·p interpolation between the k-points): 83 s on 16 vCPUs (AMD EPYC).", "r²SCAN+rVV10 single point with independent-particle optics (64 atoms, 60 k-points, 1 k-point for the optics, 78 empty bands): 55 s on 16 vCPUs (AMD EPYC).", "Together these used 65 vCPU-minutes."]}}